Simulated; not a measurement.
{"formula": "K2TlBO3", "space_group": "Pmmn", "property": "relaxed structure and formation energy", "method": {"name": "r²SCAN", "program": "our DFT code", "known_error": "On oxides and halides in our tests, it missed measured formation enthalpies by 0.07 eV per atom and volumes by 1% on average. Its competing phases and elements may have used any of our builds. Put on one zero, their energies agreed within 0.13 meV per atom in nine of ten, but about one magnetic run in fifty ended in another state."}, "notes": ["A learned potential took the relaxation's first steps, and DFT finished it. No distortion of lower symmetry was looked for, except any that an order of spins or orbitals brings, so the crystal may be unstable against one.", "The values with spin–orbit coupling rest on a further run, with no atom moved. All the others leave it out. In our tests on six compounds, our DFT code and VASP differed by 0.01 eV per atom on average in the coupling's effect on the formation energy.", "The hull is built from a list of measured and predicted phases of these elements, in the same method. Most of those were relaxed by a learned potential and then loosely by DFT, which in a few left the potential's cell as it was.", "Without spin–orbit coupling, which lowers free atoms of Tl, Pb, Bi and Po, the cohesive energy is too high.", "A label such as O1 counts that element's sites, in the structure's order.", "The formation energy is relative to bcc K, hcp Tl, α-rhombohedral B and O₂ molecules.", "Our list of phases has no other structure of this formula, so none was compared.", "The gap in r²SCAN is typically 20 to 30% too narrow, by our tests.", "With spin–orbit coupling a gap in r²SCAN is usually too narrow, so it needn't be nearer the real one than the gap without."], "structure": {"origin_choice": 2, "cell": {"a": 5.761, "b": 6.977, "c": 6.098}, "sites": [["K", "4e", 0.25, 0.5237, 0.1028], ["Tl", "2a", 0.25, 0.25, 0.5454], ["B", "2b", 0.25, 0.75, 0.6579], ["O", "2b", 0.25, 0.75, 0.4334], ["O", "4f", 0.5413, 0.25, 0.2244]], "relaxed_in": "r²SCAN", "before_relaxation": {"source": "a calculated one from the Open Quantum Materials Database", "space_group": "Pmmn", "origin_choice": 2, "cell": {"a": 5.828, "b": 6.733, "c": 6.058}, "sites": [["K", "4e", 0.25, 0.5152, 0.0906], ["Tl", "2a", 0.25, 0.25, 0.556], ["B", "2b", 0.25, 0.75, 0.6441], ["O", "2b", 0.25, 0.75, 0.4174], ["O", "4f", 0.5432, 0.25, 0.2356]]}}, "values": {"formation_energy_eV_per_atom": -1.86, "energy_above_hull_meV_per_atom": 42, "cohesive_energy_eV_per_atom": 4.5, "band_gap_eV": 2.71, "gap_is_direct": true, "least_direct_gap_eV": 2.71, "density_g_per_cm3": 4.63, "volume_Å3_per_atom": 17.51, "magnetic_order": "none", "formation_energy_with_spin_orbit_eV_per_atom": -1.841, "band_gap_with_spin_orbit_eV": 2.55, "least_direct_gap_with_spin_orbit_eV": 2.55, "dimensions_of_bonding": 3, "is_polar": false, "nearest_neighbours_Å": {"B–O": 1.37, "K–O": 2.56, "Tl–O": 2.58}, "neighbours": {"K": "5 O (1 at 2.56, 2 at 2.65 and 2 at 2.81 Å)", "Tl": "4 O (2 at 2.58 and 2 at 2.88 Å) [TlO₄, flat, with angles of 52, 81, 133 and 175°]", "B": "3 O (1 at 1.37 and 2 at 1.40 Å)", "O1": "1 B at 1.37 Å, 2 K at 2.56 Å and 2 Tl at 2.88 Å", "O2": "1 B at 1.40 Å, 1 Tl at 2.58 Å and 4 K (2 at 2.65 and 2 at 2.81 Å)"}, "shortest_distances_of_other_pairs_Å": {"Tl–B": 3.14, "K–B": 3.14, "K–K": 3.16, "K–Tl": 3.31}, "lowest_mixture_of_other_formulas": [{"formula": "K4B2O5", "space_group": "C2/c", "share_of_atoms": 0.786, "formation_energy_eV_per_atom": -2.24, "structure_is_by_analogy": true}, {"formula": "Tl2O", "space_group": "R-3m", "share_of_atoms": 0.214, "formation_energy_eV_per_atom": -0.664, "structure_is_from": "the Materials Project"}], "energy_above_that_mixture_meV_per_atom": 42}, "notes_on_the_results": {"notes": ["Through its 4 O, Tl shares edges with 2 B, and corners with 2 Tl (Tl–O–Tl 175°). Through its 3 O, B shares edges with 2 Tl. That count leaves out K.", "No moments survive from a start with parallel spins.", "The band gap is direct, at the zone-boundary point k = (0.5, 0.5, 0). Here k is in the reciprocal axes of the conventional cell."]}, "run_times": {"relaxation_and_ground_state": ["The learned potential PET-MAD, first guess at the structure, which DFT may not use (14 atoms): 16 s on 4 vCPUs (Intel Xeon).", "Our DFT code, r²SCAN single point, 3 runs (14 atoms): from 10 s (36 k-points) to 17 s (160 k-points) on 4 vCPUs (Intel Xeon), summing to 40 s.", "Our DFT code, r²SCAN relaxation (14 atoms, 36 k-points, 5 steps): 12 s on 4 vCPUs (Intel Xeon).", "Our DFT code, r²SCAN single point with band energies (14 atoms, 36 k-points, bands at 73 k-points): 9 s on 16 vCPUs (Intel Xeon).", "Our DFT code, r²SCAN single point with band energies (14 atoms, 36 k-points, bands at 22 k-points): 11 s on 4 vCPUs (Intel Xeon).", "Our DFT code, r²SCAN+SOC single point with band energies, 2 runs (14 atoms, 36 k-points): 10 s (bands at 12 k-points) and 13 s (with a search for the band edges over many further k-points) on 16 vCPUs (Intel Xeon).", "Together these used 14 vCPU-minutes."]}}